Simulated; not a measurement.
{"formula": "SrAgSF", "space_group": "P4/nmm", "property": "point defect", "of": {"defect": "Ag vacancy"}, "method": {"name": "r²SCAN supercell at one k-point, searched from several starting structures in PBEsol, corrected for its size, and set against HSE06's band edges", "program": "VASP 6.6.1, with our DFT code for the band edges and the permittivity, and pydefect 0.10.1 for the correction", "known_error": "This sort of defect wasn't checked systematically, but donors' levels deeper than 0.1 eV were 0.4 eV from measured ones on average, and anion vacancies' 0.6 eV; formation energies were 0.5 eV off for Schottky and Frenkel pairs, nearly all in halides, and a like calculation of neutral oxygen vacancies was 0.8 eV off."}, "notes": ["Charges from +1 to −1 were calculated, in a supercell of 64 atoms whose images lie 11.5 Å apart. There, at one mean-value k-point, away from Γ, VASP relaxed eight defect structures with PBEsol, and then, with r²SCAN, the best at each charge that the defect held. A relaxation stops, often at its first step in the second functional, once it is predicted to gain under 4 meV more in the first or 8 meV in the second, and that gain is counted. One that runs out of steps may have up to 50 meV left. The size correction (after Kumagai and Oba) uses a static permittivity of 11 to 26 by axis.", "Only the nearest neighbours are listed, so longer bonds may be left out.", "The remaining notes are on the crystal's structure and ground state.", "r²SCAN puts Cu's and Ag's filled d levels too high, so such a compound's gap is typically 0.6 to 1.1 eV too narrow, and can close."], "caution": "Some of these results are doubtful; see the notes after them.", "values": {"host_band_gap_eV": 2.32, "stable_charges": [0, -1], "transition_levels": [{"charges": "0/-1", "above_valence_band_eV": 0.05, "below_conduction_band_eV": 2.27, "kind": "shallow acceptor"}], "formation_energy_with_fermi_level_at_valence_band_top_eV": {"0": 0.9, "-1": 0.95}, "formation_energy_with_fermi_level_in_mid_gap_eV": -0.21, "growth_for_these_energies": {"favours_the_defect": "most", "chemical_potentials_from_elements_at_0_K_eV": {"Ag": -0.25}, "in_equilibrium_with": ["elemental S", "solid SrF₂ from the Materials Project", "solid SrS from the Materials Project"]}, "opposite_growth": {"chemical_potentials_from_elements_at_0_K_eV": {"Ag": 0.0}, "in_equilibrium_with": ["elemental Ag"], "adds_to_formation_energy_eV": 0.25}}, "structure": {"origin_choice": 2, "cell": {"a": 4.066, "c": 9.117}, "sites": [["Ag", "2a", 0.75, 0.25, 0], ["Sr", "2c", 0.25, 0.25, 0.345], ["S", "2c", 0.25, 0.25, 0.8067], ["F", "2b", 0.75, 0.25, 0.5]], "relaxed_in": "r²SCAN", "starting_structure": "a calculated one from the Materials Project"}, "ground_state": {"method": "r²SCAN", "program": "our DFT code", "energy_above_hull_meV_per_atom": 0, "magnetic_order": "none"}, "notes_on_the_results": {"notes": ["The perfect crystal gains by a distortion that a defect or a carrier set off in another calculation, so it is probably unstable at 0 K, and these numbers are for the undistorted form.", "Aligned by the mean electrostatic potential, HSE06's valence-band top lies 0.47 eV below r²SCAN's, and its conduction-band bottom 0.16 eV above r²SCAN's, whose gap is 1.69 eV with the supercell's settings. Unless it is said below, a deep level stays put while those edges move, so its depth changes by that edge's shift.", "The level (0/−1) is shallow: no deeper state of its hole was found by a search that began in PBEsol, and a hydrogen-like model with a calculated band mass of 1.4 free-electron masses binds it by roughly 0.049 eV.", "At a charge of −1, one Ag atom nearby moves 1.4 Å, to lie between two empty sites, and then has 2 S at 2.37 Å.", "F₂ is taken as no richer than at 1000 K and 1 bar, and all else is at 0 K. With the Fermi level less than 1.37 eV below the conduction-band bottom its energy is below zero, so it would form until it had pushed the Fermi level back.", "Another form of this crystal is 3 meV per atom lower, so this one may be unstable to a distortion that this supercell can't hold."]}, "run_times": {"this_property": ["Our DFT code, r²SCAN single point (8 atoms, 64 k-points): 5 s on 4 vCPUs (AMD EPYC).", "Our DFT code, HSE06 single point (8 atoms, 64 k-points): 16 s on 16 vCPUs (AMD EPYC).", "Our DFT code, r²SCAN single point with band energies (8 atoms, 128 k-points, bands at 4 k-points): 7 s on 4 vCPUs (AMD EPYC).", "Our DFT code, r²SCAN DFPT Γ-point phonons, permittivity and Born charges with their ground state (8 atoms, 100 k-points, further k-points of its own for the field's response): 27 s on 16 vCPUs (AMD EPYC).", "Our DFT code, r²SCAN DFPT Γ-point phonons with their ground state (8 atoms, 384 k-points): 41 s on 16 vCPUs (AMD EPYC).", "pydefect, finite-size charge corrections, 7 runs: 2 to 3 s each on 4 vCPUs (AMD EPYC), summing to 18 s.", "Its runs, timed or not, include those on the perfect crystal, and any on an element, but not those behind its hull of competing phases."]}}